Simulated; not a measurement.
{"formula": "MgMn4S8", "space_group": "F-43m", "property": "a calculation that gave no result", "of": {"calculation": "magnetocrystalline anisotropy", "settings": {"functional": "r2SCAN", "self-consistent": false}}, "method": {"name": "magnetocrystalline anisotropy, for the crystal as relaxed in r²SCAN", "program": "dft"}, "notes": ["The remaining notes are on the crystal's structure and ground state.", "Without a U, r²SCAN can turn an insulating sulfide or selenide with moments into a metal, as r²SCAN did GaV₄S₈ in our tests, though most such metals had no gap in HSE06 either.", "r²SCAN can give a metal moments that are too large, or that the real one lacks, and can choose the wrong order."], "caution": "The crystal's structure or ground state is in some doubt; see the notes after the results.", "structure": {"cell": {"a": 10.025}, "sites": [["Mg", "4a", 0, 0, 0], ["Mn", "16e", 0.3807, 0.3807, 0.3807], ["S", "16e", 0.1378, 0.1378, 0.1378], ["S", "16e", 0.617, 0.617, 0.617]], "relaxed_in": "r²SCAN", "starting_structure": "a calculated one from the Materials Project"}, "ground_state": {"method": "r²SCAN", "program": "dft", "energy_above_hull_meV_per_atom": 56, "magnetic_order": "ferromagnetic"}, "notes_on_the_results": {"notes": ["It gave no orbital moments. Spin–orbit coupling is added to the collinear state by second variation. In r²SCAN the spin moments within atomic spheres are Mn 3.48, S1 −0.06, S2 −0.15 μB. The net spin moment gives μ₀M = 0.65 T. The crystal and its order are cubic, so to second order in the coupling no direction is favoured. The fourth-order constant that is left isn't calculated. In a metal it is usually some hundredths of a MJ/m³, but can be much more where an atom has a large orbital moment. Orbital moments within atomic spheres are all under 0.002 μB. The finest k-mesh has 216 points, with 142 empty bands and a smearing of 0.1 eV.", "The remaining notes are on the crystal's structure and ground state.", "Another structure of this formula, one from the Materials Project in space group R-3m, lies 24 meV per atom below the crystal.", "The Mn ions lie on a symmetry axis and, by a rough count from the net moment, may have their d level partly filled, and no run started from a Jahn–Teller distortion that alternates from ion to ion. So r²SCAN could have missed a gap that needs such a distortion, or an order of the orbitals or charges."]}, "run_times": {"this_calculation": ["r²SCAN single point with force-theorem magnetic anisotropy (13 atoms, 6×6×6 k-mesh, spin-polarised): 3.0 min on 4 vCPUs (Intel Xeon)."]}}